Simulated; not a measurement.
{"formula": "C10H16N2O7", "space_group": "P1", "property": "spin–orbit splittings at the band edges", "method": {"name": "r²SCAN with spin–orbit coupling", "program": "dft", "known_error": "In our tests on 11 semiconductors with no atom heavier than tellurium, r²SCAN's split-off energies were typically 5% under the measured ones (in Carrier and Wei, arXiv:cond-mat/0403409), while its gaps are usually too narrow, and its spin splittings have had only one test against measurement (Sakano et al., arXiv:1205.3005)."}, "notes": ["The bands, and so the gap, were made self-consistent with spin–orbit coupling, with no atom moved.", "Coordinates of k are in the reciprocal axes of the conventional cell.", "The remaining notes are on the crystal's structure and ground state.", "The gap in r²SCAN+rVV10 is typically 20 to 30% too narrow, by our tests."], "values": {"r²SCAN_gap_without_the_coupling_eV": 3.34, "r²SCAN_gap_with_the_coupling_eV": 3.34, "valence_top_at": "zone-boundary point k = (0, 0, 0.5)", "conduction_bottom_at": "near k = (0, 0.33, −0.17)", "valence_spin_splitting_meV": 0, "valence_spin_splitting_coefficient_α_eV_Å": "under 0.05", "conduction_spin_splitting_meV": 0}, "structure": {"cell": {"a": 7.121, "b": 9.781, "c": 10.53, "alpha": 117.76, "beta": 105.8, "gamma": 91.56}, "sites": [["C", "1a", 0, 0, 0], ["C", "1a", 0.0159, 0.8305, 0.9288], ["C", "1a", 0.0581, 0.7562, 0.0138], ["C", "1a", 0.0772, 0.5965, 0.9465], ["C", "1a", 0.0929, 0.0966, 0.6962], ["C", "1a", 0.1094, 0.0901, 0.5514], ["C", "1a", 0.2425, 0.3869, 0.3427], ["C", "1a", 0.3213, 0.0815, 0.5442], ["C", "1a", 0.4543, 0.375, 0.3407], ["C", "1a", 0.5173, 0.7413, 0.8248], ["C", "1a", 0.5323, 0.5092, 0.3223], ["C", "1a", 0.5361, 0.8186, 0.9799], ["C", "1a", 0.5779, 0.5099, 0.838], ["C", "1a", 0.5749, 0.741, 0.0622], ["C", "1a", 0.5966, 0.5819, 0.9882], ["C", "1a", 0.5931, 0.8211, 0.2261], ["C", "1a", 0.7423, 0.502, 0.3132], ["C", "1a", 0.879, 0.0999, 0.6952], ["C", "1a", 0.9891, 0.7441, 0.7718], ["C", "1a", 1.0081, 0.5901, 0.7091], ["H", "1a", 0.0155, -0.019, 0.4539], ["H", "1a", 0.0652, 0.404, 0.7414], ["H", "1a", 0.0209, 0.0503, 0.1205], ["H", "1a", 0.0459, 0.6808, 0.3565], ["H", "1a", 0.0776, 0.8169, 0.134], ["H", "1a", 0.1199, 0.4035, 0.9687], ["H", "1a", 0.127, 0.5789, 0.136], ["H", "1a", 0.1332, 0.2622, 0.5088], ["H", "1a", 0.1104, 0.0678, 0.9865], ["H", "1a", 0.1321, -0.0119, 0.6944], ["H", "1a", 0.2542, 0.7736, 0.3999], ["H", "1a", 0.3481, 0.208, 0.8574], ["H", "1a", 0.4352, 0.4955, 0.2146], ["H", "1a", 0.4512, 0.2646, 0.2403], ["H", "1a", 0.4717, 0.7511, 0.6291], ["H", "1a", 0.4826, 0.9278, 0.7897], ["H", "1a", 0.4656, 0.7736, 0.2419], ["H", "1a", 0.5291, 0.529, 0.6467], ["H", "1a", 0.5196, 0.9407, 0.0323], ["H", "1a", 0.5315, 0.2951, 0.4818], ["H", "1a", 0.5947, 0.3893, 0.7734], ["H", "1a", 0.6002, 0.9476, 0.2741], ["H", "1a", 0.6048, 0.984, 0.5823], ["H", "1a", 0.6304, 0.5171, 0.0489], ["H", "1a", 0.631, 0.2381, 0.0248], ["H", "1a", 0.666, 0.7144, 0.4807], ["H", "1a", 0.6528, 0.1822, 0.8651], ["H", "1a", 0.7247, 0.7992, 0.2912], ["H", "1a", 0.8552, 0.0167, 0.9452], ["H", "1a", 0.9533, 0.7968, 0.6999], ["H", "1a", 0.9789, 0.372, 0.2165], ["H", "1a", 0.9918, 0.5168, 0.5908], ["O", "1a", 0.0448, 0.2229, 0.5457], ["O", "1a", 0.1214, 0.3598, 0.2119], ["O", "1a", 0.1302, 0.722, 0.3175], ["O", "1a", 0.1968, 0.4202, 0.4559], ["O", "1a", 0.2141, 0.2314, 0.8262], ["O", "1a", 0.3911, 0.1662, 0.5035], ["O", "1a", 0.4067, 0.9844, 0.5772], ["O", "1a", 0.5313, 0.6558, 0.4442], ["O", "1a", 0.5659, 0.1646, 0.9163], ["O", "1a", 0.5796, 0.3855, 0.4749], ["O", "1a", 0.7561, 0.972, 0.5874], ["O", "1a", 0.7681, 0.3782, 0.2075], ["O", "1a", 0.8315, 0.214, 0.7888], ["O", "1a", 0.8702, 0.621, 0.4085], ["N", "1a", 0.0517, 0.5199, 0.7955], ["N", "1a", 0.1205, 0.5208, 0.0244], ["N", "1a", 0.4796, 0.8103, 0.7398], ["N", "1a", 0.5388, 0.5887, 0.7597]], "relaxed_in": "r²SCAN+rVV10", "starting_structure": "a measured one from the Crystallography Open Database"}, "ground_state": {"method": "r²SCAN+rVV10", "program": "dft", "energy_above_hull_meV_per_atom": 149, "magnetic_order": "none"}, "notes_on_the_results": {"notes": ["Without the coupling, neither edge is a threefold level that lies clear of the other bands, so no split-off energy is given.", "Spins at the valence edge: the band's two branches lie within 1 meV of each other. Near the zone-boundary point k = (0, 0, 0.5) they have no splitting that is linear in k, or one with a coefficient under 0.05 eV Å.", "Spins at the conduction edge: the band's two branches lie within 1 meV of each other. The edge is a valley away from the k-points at which time reversal makes them meet, so it has no linear coefficient."]}, "run_times": {"this_property": ["r²SCAN single point, 2 runs (70 atoms): 18 s (24 k-points) and 50 s (80 k-points) on 16 vCPUs (AMD EPYC).", "r²SCAN single point with band energies, 2 runs (70 atoms, 24 k-points): 24 s (bands at 15 k-points) and 52 s (bands at 76 k-points) on 16 vCPUs (AMD EPYC).", "r²SCAN+SOC single point with band energies (70 atoms, 24 k-points, with a search for the band edges over many further k-points): 2.9 min on 16 vCPUs (AMD EPYC).", "Together these used 85 vCPU-minutes."]}}